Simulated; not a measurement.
{"formula": "LaRh3", "space_group": "P6_3/mmc", "property": "relaxed structure and formation energy", "method": {"name": "r²SCAN", "program": "dft", "known_error": "On alloys and other crystals with few anions or none in our tests, it missed measured formation enthalpies by 0.05 eV per atom and volumes by 1.5% on average. Its competing phases and elements may have used any of our builds. Put on one zero, their energies agreed within 0.13 meV per atom in nine of ten, but about one magnetic run in fifty ended in another state."}, "notes": ["A learned potential took the relaxation's first steps, and DFT finished it. No distortion of lower symmetry was looked for, except any that an order of spins or orbitals brings, so the crystal may be unstable against one.", "The hull is built from a list of measured and predicted phases of these elements, in the same method. Most of those were relaxed by a learned potential and then loosely by DFT, which in a few left the potential's cell as it was.", "In our tests the cohesive energies of 22 transition metals missed by 0.4 eV per atom on average, and a compound carries its elements' errors in proportion.", "The states at the Fermi level are averaged over about 0.1 eV.", "A label such as La1 counts that element's sites, in the structure's order.", "The formation energy is relative to double hcp La and fcc Rh."], "values": {"formation_energy_eV_per_atom": -0.553, "energy_above_hull_meV_per_atom": 0, "cohesive_energy_eV_per_atom": 5.62, "band_gap_eV": 0.0, "states_at_fermi_level_per_eV_per_atom": 0.86, "unenhanced_sommerfeld_coefficient_mJ_per_K2_per_mol_of_atoms": 2.03, "density_g_per_cm3": 10.29, "volume_Å3_per_atom": 18.06, "magnetic_order": "none", "dimensions_of_bonding": 3, "is_polar": false, "nearest_neighbours_Å": {"Rh–Rh": 2.64, "La–Rh": 3.06}, "neighbours": {"La1": "18 Rh (6 at 3.07 and 12 at 3.42 Å) and 2 La at 3.67 Å", "La2": "12 Rh (6 at 3.06, 3 at 3.16 and 3 at 3.40 Å) and 4 La (3 at 3.43 and 1 at 3.67 Å)", "Rh1": "6 Rh at 2.74 Å and 6 La at 3.16 Å [icosahedron]", "Rh2": "9 Rh (6 at 2.64 and 3 at 3.07 Å) and 3 La at 3.07 Å", "Rh3": "9 Rh (6 at 2.64 and 3 at 3.07 Å) and 3 La at 3.07 Å", "Rh4": "7 Rh (2 at 2.64, 4 at 2.66 and 1 at 2.74 Å) and 5 La (2 at 3.06, 1 at 3.40 and 2 at 3.42 Å) [icosahedron]"}, "lowest_mixture_of_other_formulas": [{"formula": "LaRh2", "space_group": "Fd-3m", "share_of_atoms": 0.75, "formation_energy_eV_per_atom": -0.731, "structure_is_from": "the Materials Project"}, {"formula": "Rh", "share_of_atoms": 0.25}], "energy_above_that_mixture_meV_per_atom": -5}, "measured": ["Measured: band gap 0 eV (CeNi3 type, a metal, no gap).", "Measured on LaRh3 (R-3m): volume 18.06 Å³/atom (diffraction)."], "structure": {"cell": {"a": 5.318, "c": 17.702}, "sites": [["La", "2c", "1/3", "2/3", 0.25], ["La", "4f", "1/3", "2/3", 0.0429], ["Rh", "2a", 0, 0, 0], ["Rh", "2b", 0, 0, 0.25], ["Rh", "2d", "1/3", "2/3", 0.75], ["Rh", "12k", 0.1665, 0.333, 0.6286]], "relaxed_in": "r²SCAN", "before_relaxation": {"source": "a calculated one from the Materials Project", "space_group": "P6_3/mmc", "cell": {"a": 5.321, "c": 17.716}, "sites": [["La", "2c", "1/3", "2/3", 0.25], ["La", "4f", "1/3", "2/3", 0.0428], ["Rh", "2a", 0, 0, 0], ["Rh", "2b", 0, 0, 0.25], ["Rh", "2d", "1/3", "2/3", 0.75], ["Rh", "12k", 0.1666, 0.3332, 0.6285]]}}, "notes_on_the_results": {"notes": ["Another structure of this formula, a measured one (COD 1539391) in space group R-3m, lies 4 meV per atom above the crystal, which counts as a tie, and has nearly the same volume.", "The relaxed crystal is itself among the listed phases, one from the Materials Project, and the Materials Project or the COD lists a sample in its space group.", "No lower state came from starting with parallel or opposed spins."]}, "run_times": {"relaxation_and_ground_state": ["The learned potential PET-MAD, first guess at the structure, which DFT may not use (24 atoms): 16 s on 4 vCPUs (Intel Xeon).", "r²SCAN single point, 3 runs (24 atoms): from 21 s (98 k-points, light settings) to 44 s (50 k-points, spin-polarised) on 4 vCPUs (AMD EPYC), summing to 91 s.", "r²SCAN single point, 19 runs: from 13 s (24 atoms, 300 k-points) to 66 s (48 atoms, 48 k-points, spin-polarised, light settings) on 16 vCPUs (AMD EPYC), summing to 7.2 min.", "r²SCAN relaxation (24 atoms, 147 k-points, 4 steps): 13 s on 16 vCPUs (AMD EPYC).", "r²SCAN single point with band energies (24 atoms, 192 k-points, bands at 69 k-points): 26 s on 16 vCPUs (AMD EPYC).", "Together these used 2.2 vCPU-hours."]}}